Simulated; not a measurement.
{"formula": "Au2SbS2", "space_group": "C2/m", "property": "Seebeck coefficient against doping and temperature", "of": {"carriers": "electrons"}, "method": {"name": "Boltzmann equation at a constant relaxation time, on r²SCAN's bands with spin–orbit coupling and without rVV10", "program": "The DFT code and BoltzTraP2 26.3.1", "known_error": "In our tests on 18 doped crystals with gaps under 1 eV in r²SCAN, it missed 76 measured coefficients by 24 μV/K in the median, and nine in ten by under 100."}, "notes": ["BoltzTraP2 interpolated the bands from 773 k-points that symmetry leaves distinct, and misses further points near the edges by about 1 meV.", "Each mass is that of one parabolic band with as many electrons and the same conductivity or Seebeck coefficient. Those are of the electrons alone, and count the undoped crystal's own among them.", "While one sign of carrier conducts, the coefficient depends on how the relaxation time changes with energy, and not on its length. The second set of values has scattering in proportion to the density of states, which in doped crystals missed measurements by more, nearly always falling short, and sometimes had the wrong sign.", "The highest power factor is sought among the dopings of 10¹⁷ to 10²¹ per cm³ that give the coefficient the carriers' own sign, and leave the Fermi level within 0.5 eV of the gap.", "Doping only moves the Fermi level in the static crystal's bands, which is crude at 10²¹ per cm³. Phonon drag and polarons are left out, and whether the crystal can be so doped or so heated isn't calculated.", "The remaining notes are on the crystal's structure and ground state.", "Without spin–orbit coupling, a narrow gap in r²SCAN+rVV10 of a compound of Sb, Te, Hg or Tl can be too wide as well as too narrow."], "caution": "Some of these results are doubtful; see the notes after them.", "values": {"net_doping_per_cm3": [1e+18, 1e+19, 1e+20, 1e+21], "seebeck_coefficient_microvolt_per_K": {"300 K": [-483, -286, -97, null], "600 K": [-542, -348, -153, null], "900 K": [-376, -374, -189, -51]}, "seebeck_coefficient_with_scattering_by_density_of_states_microvolt_per_K": {"300 K": [-469, -273, -91, null], "600 K": [-533, -336, -142, null], "900 K": [-460, -366, -173, 3]}, "seebeck_coefficient_by_axis_microvolt_per_K": {"best conducting": {"300 K": [-484, -287, -98, null], "600 K": [-544, -349, -154, null], "900 K": [-402, -378, -191, -44]}, "second": {"300 K": [-480, -283, -94, null], "600 K": [-538, -342, -147, null], "900 K": [-384, -369, -182, -72]}, "third": {"300 K": [-445, -249, -76, null], "600 K": [-357, -318, -132, null], "900 K": [525, -56, -189, -212]}}, "conductivity_over_relaxation_time_1e18_per_ohm_m_s": {"300 K": [0.089, 0.88, 8.5, null], "600 K": [0.086, 0.85, 8.2, null], "900 K": [0.23, 0.84, 7.9, 60]}, "conductivity_over_relaxation_time_by_axis_1e18_per_ohm_m_s": {"best conducting": {"300 K": [0.21, 2.1, 20, null], "600 K": [0.21, 2.0, 20, null], "900 K": [0.53, 2.0, 19, 150]}, "second": {"300 K": [0.054, 0.54, 5.1, null], "600 K": [0.051, 0.5, 4.8, null], "900 K": [0.13, 0.48, 4.5, 33]}, "third": {"300 K": [0.0014, 0.013, 0.095, null], "600 K": [0.0011, 0.01, 0.084, null], "900 K": [0.016, 0.012, 0.079, 1.6]}}, "undoped_seebeck_coefficient_microvolt_per_K": {"600 K": -440, "900 K": -326}, "undoped_seebeck_coefficient_with_scattering_by_density_of_states_microvolt_per_K": {"600 K": -612, "900 K": -463}, "undoped_seebeck_coefficient_by_axis_microvolt_per_K": {"best conducting": {"600 K": -503, "900 K": -363}, "second": {"600 K": -488, "900 K": -341}, "third": {"600 K": 734, "900 K": 560}}, "undoped_conductivity_over_relaxation_time_1e18_per_ohm_m_s": {"600 K": 0.0097, "900 K": 0.19}, "undoped_conductivity_over_relaxation_time_by_axis_1e18_per_ohm_m_s": {"best conducting": {"600 K": 0.022, "900 K": 0.43}, "second": {"600 K": 0.0055, "900 K": 0.1}, "third": {"600 K": 0.0014, "900 K": 0.02}}, "undoped_carriers_of_each_sign_per_cm3": {"600 K": 9.2e+16, "900 K": 1.9e+18}, "fermi_level_above_the_conduction_band_bottom_eV": {"300 K": [-0.09, -0.03, 0.07, null], "600 K": [-0.22, -0.1, 0.05, null], "900 K": [-0.3, -0.18, 0.02, 0.49]}, "conductivity_mass_in_electron_masses": {"300 K": [0.32, 0.32, 0.33, null], "600 K": [0.33, 0.33, 0.34, null], "900 K": [0.35, 0.35, 0.36, 0.47]}, "seebeck_mass_in_electron_masses": {"300 K": [0.93, 0.91, 0.75, null], "600 K": [0.75, 0.74, 0.68, null], "900 K": [0.67, 0.67, 0.63, 0.57]}, "highest_power_factor_over_relaxation_time_1e10_W_per_m_K2_s": {"300 K": 9.9, "600 K": 19, "900 K": 29}, "doping_at_that_power_factor_per_cm3": {"300 K": 4e+19, "600 K": 8e+19, "900 K": 1e+20}, "seebeck_coefficient_at_that_power_factor_microvolt_per_K": {"300 K": -166, "600 K": -169, "900 K": -167}, "gap_of_these_bands_eV": 0.72}, "structure": {"cell": {"a": 6.506, "b": 14.528, "c": 5.139, "beta": 94.18}, "sites": [["Au", "4e", 0.25, 0.25, 0], ["Au", "4h", 0, 0.1323, 0.5], ["Sb", "4i", 0.2101, 0, 0.9407], ["S", "8j", 0.2046, 0.3746, 0.7256]], "relaxed_in": "r²SCAN+rVV10", "starting_structure": "a calculated one, made by putting other elements into a structure from the Materials Project or the Crystallography Open Database and relaxing it with the learned potential PET-OMat"}, "ground_state": {"method": "r²SCAN+rVV10", "program": "dft", "energy_above_hull_meV_per_atom": 34, "magnetic_order": "none"}, "notes_on_the_results": {"notes": ["The undoped crystal's own electrons and holes change the coefficient by 10 μV/K or more up to 10¹⁹ per cm³ at 900 K, and the second set's often at heavier doping and lower temperature too. Those values hang on the gap, and on giving electrons and holes the same relaxation time. r²SCAN usually makes a gap too narrow. HSE06 gives these bands a gap of 1.18 eV.", "The bands have a gap of 0.72 eV, against a gap of 0.80 eV without spin–orbit coupling.", "Within 0.3 eV of their bottom, the conduction bands have minima at the zone-boundary point k = (0.5, 0.5, −0.5) (one valley). Here k is in the reciprocal axes of the conventional cell. Valleys with a barrier of under 15 meV between them count as one.", "The undoped values hang on the gap, and the coefficient above all on the assumption that electrons and holes have the same relaxation time. At 600 K they hold only for a perfect crystal, since a real one's defects can outnumber so few carriers. At 300 K the gap is too wide for the sums to give them.", "A null Seebeck coefficient at one doping is where the Fermi level would lie over 0.5 eV beyond the gap, which wasn't calculated.", "The values without an axis are for grains of all orientations side by side. In so low a symmetry the axes are the conductivity's principal ones, which are found anew at each doping and temperature. It can conduct under 5% as well along the third as it does at best, so the coefficient there is of little use, and a few carriers of the other sign can set it."]}, "run_times": {"this_property": ["r²SCAN single point, 2 runs (10 atoms): 7 s (45 k-points) and 16 s (162 k-points) on 4 vCPUs (AMD EPYC).", "r²SCAN single point with band energies (10 atoms, 90 k-points, bands at 170 k-points): 16 s on 16 vCPUs (AMD EPYC).", "r²SCAN single point with band energies, 3 runs (10 atoms, 90 k-points): from 12 s (bands at 15 k-points) to 17 s (bands at 45 k-points) on 4 vCPUs (AMD EPYC), summing to 43 s.", "r²SCAN+SOC single point with band energies, 4 runs (10 atoms, 72 k-points): from 40 s (bands at 56 k-points) to 85 s (bands at 260 k-points) on 16 vCPUs, summing to 3.6 min.", "BoltzTraP2, band interpolation and Boltzmann transport (10 atoms, 7 bands, 773 irreducible k-points): 33 s on 4 vCPUs (AMD EPYC).", "BoltzTraP2, band interpolation and search for valleys (10 atoms, 7 bands, 773 irreducible k-points): 27 s on 4 vCPUs (AMD EPYC).", "Together these used 71 vCPU-minutes."]}}